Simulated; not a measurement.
{"series": "Substitutes for C, and its vacancy, at the perfect screw dislocation (glide set) in 3C-SiC", "what_changes": "the defect", "about": "These values are gathered from the members' own records, and the series may have further members that aren't given here. A pair of members is compared in the methods that have both. The methods disagree on it if two put it in opposite orders, each by more than any stated margin, and it's otherwise too close to tell if one is within that margin. Signs are counted likewise. A percentage is null where the mean size is within the margin. Agreement between methods doesn't show that they're right.", "quantities": [{"quantity": "the binding energy at the best place found, with the Fermi level at mid-gap unless a note says otherwise, in eV (positive for attraction)", "methods_and_checks": ["Plane-wave PAW DFT, on periodic arrays of dislocations 1 to 4 nm apart. r²SCAN relaxed the structures, and the other methods are single points. This kind of calculation missed its small check against measurements. In Si, r²SCAN binds neutral O 44% and neutral B 90% more strongly than measured, and neutral Au 53% more weakly, though measurements average over sites. A weaker check of sites, mostly against images of nitride alloys, passed with 9 of 10: in eight cases in GaN, AlN and diamond (four from one experiment) r²SCAN puts the solute on the observed side of the core, as its size alone would, and in GaN it picks the dislocation that gathers more Al, but not the one that gathers more Mg. Binding energies in other hosts, and the charge levels, are unchecked."], "members": [{"member": "vacancy", "note": "Its charge is +2 at the core and +2 in the perfect crystal. Its record lists doubts.", "r²SCAN": 2.34, "HSE06": 2.17, "dielectric-dependent r²SCAN hybrid": 2.38}, {"member": "B", "note": "Its charge is 0 at the core and −1 in the perfect crystal.", "r²SCAN": 1.32, "HSE06": 1.38, "dielectric-dependent r²SCAN hybrid": 1.4}, {"member": "N", "note": "Its charge is +1 at the core and +1 in the perfect crystal. Its record lists doubts.", "r²SCAN": 0.36, "HSE06": 0.35, "dielectric-dependent r²SCAN hybrid": 0.36}, {"member": "O", "note": "Its charge is +2 at the core and +2 in the perfect crystal.", "r²SCAN": 2.02, "HSE06": 1.87, "dielectric-dependent r²SCAN hybrid": 2.1}, {"member": "F", "note": "Its charge is +2 at the core and +2 in the perfect crystal. Its record lists doubts.", "r²SCAN": 2.58, "HSE06": 2.42, "dielectric-dependent r²SCAN hybrid": 2.75}, {"member": "Si", "r²SCAN": 2.63, "HSE06": 2.58, "dielectric-dependent r²SCAN hybrid": 2.67}, {"member": "P", "note": "Its charge is +1 at the core and +1 in the perfect crystal.", "r²SCAN": 1.43, "HSE06": 1.4, "dielectric-dependent r²SCAN hybrid": 1.46}, {"member": "S", "note": "Its charge is +2 at the core and +2 in the perfect crystal.", "r²SCAN": 0.85, "HSE06": 0.86, "dielectric-dependent r²SCAN hybrid": 0.86}, {"member": "Cl", "note": "Its charge is +2 at the core and +3 in the perfect crystal.", "r²SCAN": 2.03, "HSE06": 1.68, "dielectric-dependent r²SCAN hybrid": 1.99}], "agreement": {"margin": 0.03, "all methods": {"on_each_member's_sign": {"agree": 9, "disagree": 0}, "on_each_pair's_order": {"agree": 33, "disagree": 1, "too_close_to_tell": 2}}, "HSE06 against r²SCAN": {"on_each_member's_sign": {"agree": 9, "disagree": 0}, "on_each_pair's_order": {"agree": 34, "disagree": 0, "too_close_to_tell": 2}, "mean_difference": -0.0944, "mean_absolute_difference_as_percent_of_the_mean_size": 6.4, "mean_absolute_difference_in_changes_between_members_as_percent_of_their_mean_size": 15.4}, "dielectric-dependent r²SCAN hybrid against r²SCAN": {"on_each_member's_sign": {"agree": 9, "disagree": 0}, "on_each_pair's_order": {"agree": 34, "disagree": 1, "too_close_to_tell": 1}, "mean_difference": 0.0456, "mean_absolute_difference_as_percent_of_the_mean_size": 3.1, "mean_absolute_difference_in_changes_between_members_as_percent_of_their_mean_size": 7.3}}}]}